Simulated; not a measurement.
{"material": "amorphous SiO₂/largely crystalline HfO₂ with an oxide layer of 50% Ho and 50% Tl", "family": "dipole layers between amorphous silica and largely crystalline hafnia", "design": {"dopant": "Ho", "codopant": "Tl", "share": 50}, "added_cations_1e14_per_cm2": {"Ho": 3.63, "Tl": 3.63}, "method": "Learned potentials made this structure. NEP89 quenched the two films, and PET-MAD relaxed them, and then, with every mass set to 25 u, melted the middle of the stack at 5000 K, held it at 3200 K for 4.5 ps, cooled it to 1400 K in 9 ps and then to 100 K, and relaxed it. r²SCAN in our DFT code at 500 eV (PAW, Γ point, dipole correction) then relaxed it for up to 12 steps, towards 0.12 eV/Å. Atoms tagged 0 stayed where the potentials put them, and those tagged 2 moved as one body. The undoped stacks' and crystalline oxides' values were calculated beforehand in our DFT code, with the same PAW files. A threshold shift is the vacuum step of a blank, which is the same stack with a layer of HfO₂, less this stack's. The learned potential is poor for open 4f shells, so it melted Y in place of Ho, and only the DFT relaxation tells the two apart. There Ho is trivalent, with its 4f electrons held in the core, so their levels are left out of the gap.", "check_against_measurements": "This method missed its check: for six elements, differences between mean shifts were 0.32 V off, where 0.25 was allowed and predicting no change gives 0.44. That supports a large change's direction, and not its size. The other quantities are unchecked. No measured shift was compared for Ho. No measured shift was compared for Tl.", "limits": "There is no silicon channel, gate metal or fixed charge, and the layer was put at the interface by hand. The potentials have no explicit long-range electrostatics. PET-MAD's energies favour large dipoles more than r²SCAN's do, so it probably exaggerates differences between layers. The slab's free faces can set its gap. The melt's height is fixed by an assumed volume for each oxide, which the added thickness mostly repeats.", "note": "This is one small glass. Its step scatters from glass to glass by 0.6 to 1.2 V, depending on the layer, so only the mean of many is a prediction. A state's shares are as our DFT code divides it among the atoms, and another division would give other shares.", "caution": "Some of these results are doubtful; see the notes after them.", "zero_of_the_shifts": "The blank only adds HfO₂ to HfO₂, which should shift nothing, yet its vacuum step lies 0.26 ± 0.05 V from that of the stack with no layer, for an unknown cause. So the zero of these shifts is unsure by about that much, and those from the blank were mostly more negative than the measured ones.", "threshold_shift_of_all_cells_V": {"mean": -0.807, "standard_error": 0.076, "cells": 126, "mean_from_the_stack_with_no_layer": -0.536}, "r2SCAN": {"vacuum_step_hafnia_less_silica_eV": -0.487, "slab_gap_eV": 3.533, "highest_filled_state_shares": {"O": 0.68, "Si": 0.01, "Hf": 0.01, "Ho": 0.02, "Tl": 0.28}, "lowest_empty_state_shares": {"O": 0.38, "Si": 0.01, "Hf": 0.14, "Ho": 0.01, "Tl": 0.46}, "threshold_shift_V": -0.658, "largest_force_left_eV_per_angstrom": 0.203, "dopants": {"Ho": {"effective_coordination_number": 5.94, "oxygen_bond_angstrom": 2.28, "share_of_its_oxygens_on_Si": 0.45, "share_of_its_oxygens_on_Hf": 0.65}, "Tl": {"effective_coordination_number": 3.18, "oxygen_bond_angstrom": 2.65, "share_of_its_oxygens_on_Si": 0.67, "share_of_its_oxygens_on_Hf": 0.47}}, "Si_O_Si_bridges": 42, "oxygens_on_one_Si": 12, "O_O_bonds": 0}, "structure_from_the_learned_potentials": {"cell_angstrom": [10.5, 10.5, 29.0], "elements": "O O O O O O O O O Si O O Si Si O Si Si Si O O O O O O O Si O O O O O Si O O O O O O O O O O Si Si Si O Si O O O Si O O O Si Si O O Si Si Si O Si O Si Si O O Si O Si Si O Hf O O Hf Hf Hf O O Hf Hf O O O O Hf O O O O Hf Hf Hf Hf Hf O O O O Hf Hf O O O Hf O Hf O O O Hf Hf O O Hf O O Hf O Hf O O O Hf Hf O O O O O O Hf O O O O O O O O O O Ho Ho Tl Ho Tl O O O O O Tl O O Tl Ho O", "tags": "0110111011010100010100100010011100100001110011011111110100010000010011112111221212211112112211111122211222221222112122222212122111112212221211111111111111111111", "positions_angstrom": [[2.528, 2.356, 7.739], [2.756, 8.203, 10.784], [9.381, 10.323, 10.699], [9.384, 2.866, 5.466], [3.144, 0.188, 11.048], [2.817, 2.226, 12.472], [9.426, 9.636, 13.284], [5.701, 1.542, 8.124], [4.44, 2.729, 10.658], [2.383, 8.755, 9.271], [9.777, 0.232, 5.736], [1.192, 9.822, 9.398], [1.121, 2.605, 8.513], [9.633, 0.312, 12.24], [4.651, 5.591, 5.196], [5.046, 5.304, 8.35], [5.757, 1.38, 6.511], [10.11, 9.417, 9.61], [10.267, 6.33, 7.552], [8.546, 1.567, 12.427], [6.161, 8.542, 7.854], [0.676, 4.146, 8.356], [4.078, 9.088, 13.005], [8.3, 8.687, 6.184], [2.06, 7.514, 8.337], [2.782, 2.344, 6.12], [5.241, 8.895, 10.567], [6.246, 7.569, 5.411], [6.214, 5.723, 7.319], [10.103, 7.85, 9.97], [3.775, 9.23, 8.573], [9.499, 6.624, 10.876], [2.756, 3.814, 5.432], [6.211, 10.37, 6.037], [6.807, 1.801, 10.448], [10.495, 1.789, 7.671], [9.468, 9.701, 8.19], [2.093, 6.323, 6.027], [4.251, 1.66, 5.898], [6.047, 4.709, 15.156], [1.418, 2.145, 10.066], [8.134, 7.051, 11.58], [6.706, 8.83, 6.357], [8.045, 3.649, 6.052], [3.858, 9.261, 11.438], [5.769, 2.223, 12.813], [3.29, 5.213, 6.015], [3.266, 9.19, 16.247], [0.7, 0.826, 12.232], [4.813, 6.697, 9.204], [4.324, 2.849, 12.312], [5.74, 4.05, 9.101], [4.002, 6.259, 15.06], [10.485, 6.387, 12.15], [1.117, 7.121, 7.066], [6.968, 1.365, 12.023], [1.428, 1.684, 5.471], [7.371, 4.934, 5.224], [9.78, 4.975, 8.318], [1.989, 1.32, 11.377], [6.162, 5.963, 5.713], [6.855, 2.518, 6.076], [9.676, 9.382, 6.62], [8.59, 4.231, 7.492], [10.389, 1.69, 6.04], [5.077, 8.332, 9.02], [3.717, 4.89, 7.545], [0.492, 8.458, 6.374], [4.442, 4.679, 14.898], [9.352, 5.35, 9.837], [5.645, 2.472, 9.52], [9.722, 6.921, 16.491], [3.596, 9.078, 23.804], [3.669, 4.175, 18.128], [0.022, 2.736, 19.854], [2.691, 5.941, 17.892], [1.847, 2.677, 23.374], [1.847, 7.926, 23.371], [10.411, 4.219, 18.371], [7.098, 6.637, 23.74], [7.105, 2.763, 20.067], [3.596, 5.262, 22.273], [5.347, 7.925, 23.372], [8.995, 0.16, 18.135], [0.154, 7.711, 15.368], [5.517, 2.998, 18.065], [8.642, 5.506, 18.28], [0.1, 0.012, 22.273], [7.062, 0.273, 20.048], [3.607, 2.793, 19.699], [0.094, 3.828, 23.797], [5.346, 9.392, 21.984], [1.845, 1.748, 19.644], [5.315, 1.578, 19.655], [5.328, 6.887, 19.599], [0.148, 9.514, 18.604], [7.09, 4.186, 18.683], [0.246, 5.71, 16.894], [0.098, 6.638, 23.74], [3.598, 1.388, 23.746], [1.847, 4.141, 21.982], [5.882, 9.256, 13.939], [3.602, 9.476, 18.253], [8.849, 9.396, 21.98], [1.849, 1.415, 21.792], [8.85, 6.667, 21.786], [8.847, 2.675, 23.366], [0.098, 9.079, 23.798], [8.805, 1.562, 19.652], [7.094, 3.826, 23.793], [5.344, 1.413, 21.786], [7.098, 1.386, 23.737], [8.852, 6.925, 19.692], [1.984, 6.851, 19.63], [5.347, 6.664, 21.788], [0.064, 8.047, 19.998], [5.345, 2.676, 23.367], [8.846, 4.144, 21.979], [8.852, 1.416, 21.784], [0.096, 5.261, 22.272], [1.849, 6.663, 21.788], [7.097, 0.01, 22.271], [0.1, 0.264, 20.181], [3.597, 3.829, 23.799], [1.715, 8.255, 18.096], [7.096, 5.261, 22.271], [3.597, 0.011, 22.277], [0.231, 5.477, 19.958], [5.222, 8.094, 17.891], [6.512, 9.244, 15.79], [3.669, 5.484, 20.107], [3.563, 0.29, 20.104], [1.85, 9.39, 21.98], [8.848, 7.928, 23.368], [5.17, 0.307, 18.066], [3.597, 6.636, 23.743], [0.097, 1.387, 23.743], [5.344, 4.143, 21.977], [7.176, 7.983, 19.586], [7.097, 9.077, 23.797], [7.024, 5.526, 20.214], [1.769, 0.337, 18.151], [1.744, 3.313, 18.09], [8.363, 6.615, 15.658], [2.247, 7.227, 16.142], [9.044, 7.562, 13.639], [2.152, 0.769, 15.516], [7.01, 9.57, 18.023], [6.041, 6.0, 11.864], [3.613, 8.077, 19.84], [8.729, 3.006, 18.049], [3.712, 3.797, 16.044], [5.569, 5.536, 18.021], [6.648, 10.372, 12.517], [2.147, 5.587, 11.442], [4.162, 4.138, 13.319], [9.324, 7.983, 17.724], [6.512, 2.297, 15.777], [6.152, 6.795, 16.045], [6.629, 7.515, 13.771]]}, "structure_after_r2SCAN": {"cell_angstrom": [10.5, 10.5, 29.0], "elements": "O O O O O O O O O Si O O Si Si O Si Si Si O O O O O O O Si O O O O O Si O O O O O O O O O O Si Si Si O Si O O O Si O O O Si Si O O Si Si Si O Si O Si Si O O Si O Si Si O Hf O O Hf Hf Hf O O Hf Hf O O O O Hf O O O O Hf Hf Hf Hf Hf O O O O Hf Hf O O O Hf O Hf O O O Hf Hf O O Hf O O Hf O Hf O O O Hf Hf O O O O O O Hf O O O O O O O O O O Ho Ho Tl Ho Tl O O O O O Tl O O Tl Ho O", "tags": "0110111011010100010100100010011100100001110011011111110100010000010011112111221212211112112211111122211222221222112122222212122111112212221211111111111111111111", "positions_angstrom": [[2.528, 2.356, 7.739], [2.752, 8.262, 10.725], [9.484, 10.356, 10.682], [9.384, 2.866, 5.466], [3.13, 0.222, 11.093], [2.822, 2.333, 12.415], [9.596, 9.781, 13.311], [5.701, 1.542, 8.124], [4.403, 2.675, 10.53], [2.401, 8.79, 9.213], [9.777, 0.232, 5.736], [1.255, 9.914, 9.281], [1.121, 2.605, 8.513], [9.674, 0.404, 12.213], [4.651, 5.591, 5.196], [5.046, 5.304, 8.35], [5.757, 1.38, 6.511], [10.199, 9.469, 9.576], [10.267, 6.33, 7.552], [8.481, 1.551, 12.361], [6.161, 8.542, 7.854], [0.676, 4.146, 8.356], [4.085, 9.011, 12.951], [8.3, 8.687, 6.184], [2.06, 7.514, 8.337], [2.782, 2.344, 6.12], [5.231, 8.967, 10.511], [6.246, 7.569, 5.411], [6.214, 5.723, 7.319], [10.298, 7.899, 9.909], [3.788, 9.225, 8.492], [9.57, 6.736, 10.802], [2.756, 3.814, 5.432], [6.211, 10.37, 6.037], [6.768, 1.7, 10.423], [10.495, 1.789, 7.671], [9.468, 9.701, 8.19], [2.093, 6.323, 6.027], [4.251, 1.66, 5.898], [6.607, 4.468, 14.57], [1.422, 2.181, 10.05], [8.233, 7.346, 11.43], [6.706, 8.83, 6.357], [8.045, 3.649, 6.052], [3.866, 9.281, 11.418], [5.692, 2.09, 12.722], [3.29, 5.213, 6.015], [4.407, 8.912, 15.614], [0.698, 1.002, 12.224], [4.82, 6.695, 9.21], [4.349, 2.823, 12.159], [5.761, 4.032, 9.065], [4.564, 5.975, 14.9], [10.487, 6.428, 12.096], [1.117, 7.121, 7.066], [6.915, 1.217, 11.996], [1.428, 1.684, 5.471], [7.371, 4.934, 5.224], [9.78, 4.975, 8.318], [2.001, 1.386, 11.363], [6.162, 5.963, 5.713], [6.855, 2.518, 6.076], [9.676, 9.382, 6.62], [8.59, 4.231, 7.492], [10.389, 1.69, 6.04], [5.072, 8.336, 9.01], [3.717, 4.89, 7.545], [0.492, 8.458, 6.374], [4.987, 4.45, 14.542], [9.334, 5.424, 9.809], [5.662, 2.449, 9.489], [10.366, 6.642, 15.97], [4.436, 8.73, 23.258], [4.443, 3.866, 17.708], [0.834, 2.436, 19.329], [3.3, 5.574, 17.415], [2.686, 2.33, 22.828], [2.687, 7.579, 22.825], [11.241, 3.917, 17.839], [7.938, 6.29, 23.194], [7.942, 2.442, 19.523], [4.436, 4.915, 21.727], [6.187, 7.578, 22.826], [9.845, -0.134, 17.594], [0.727, 7.572, 14.923], [6.302, 2.697, 17.586], [9.468, 5.191, 17.758], [0.94, -0.335, 21.727], [7.909, -0.05, 19.503], [4.413, 2.449, 19.213], [0.934, 3.48, 23.251], [6.185, 9.045, 21.438], [2.648, 1.423, 19.106], [6.161, 1.247, 19.118], [6.168, 6.565, 19.11], [0.974, 9.216, 18.042], [7.912, 3.862, 18.146], [0.964, 5.453, 16.274], [0.937, 6.291, 23.194], [4.438, 1.04, 23.2], [2.687, 3.794, 21.436], [5.881, 9.057, 14.078], [4.487, 9.172, 17.766], [9.689, 9.049, 21.434], [2.689, 1.068, 21.246], [9.69, 6.32, 21.24], [9.686, 2.328, 22.82], [0.938, 8.732, 23.252], [9.634, 1.256, 19.109], [7.934, 3.478, 23.247], [6.183, 1.066, 21.24], [7.938, 1.039, 23.191], [9.686, 6.599, 19.167], [2.789, 6.569, 19.116], [6.186, 6.317, 21.242], [0.931, 7.734, 19.425], [6.185, 2.329, 22.821], [9.686, 3.797, 21.433], [9.692, 1.069, 21.238], [0.936, 4.914, 21.726], [2.689, 6.316, 21.242], [7.937, -0.338, 21.725], [0.956, -0.057, 19.62], [4.437, 3.481, 23.253], [2.607, 8.016, 17.512], [7.936, 4.914, 21.725], [4.437, -0.337, 21.731], [1.043, 5.163, 19.425], [6.051, 7.793, 17.44], [7.446, 8.839, 15.372], [4.49, 5.159, 19.557], [4.416, -0.064, 19.528], [2.69, 9.043, 21.434], [9.688, 7.581, 22.822], [6.06, -0.016, 17.524], [4.436, 6.289, 23.197], [0.937, 1.039, 23.197], [6.184, 3.795, 21.431], [8.004, 7.651, 19.094], [7.937, 8.73, 23.251], [7.853, 5.184, 19.669], [2.609, 0.033, 17.576], [2.544, 2.956, 17.586], [8.942, 6.332, 15.25], [2.793, 6.896, 15.685], [9.083, 7.763, 13.502], [2.712, 0.504, 15.003], [7.902, 9.212, 17.519], [6.521, 5.693, 11.735], [4.433, 7.755, 19.323], [9.565, 2.703, 17.518], [4.434, 3.406, 15.639], [6.334, 5.212, 17.53], [6.611, 10.267, 12.606], [2.126, 5.644, 11.391], [4.359, 4.204, 13.01], [10.067, 7.68, 17.263], [7.075, 2.022, 15.263], [6.753, 6.492, 15.65], [6.607, 7.339, 13.56]]}, "notes_on_the_results": {"known_limit": "Where our DFT code holds a lanthanide's 4f shell in the core, it uses pslibrary's PAW files with an added f projector. That projector was set by agreement with VASP, so a repeat in VASP isn't wholly independent. "}, "run_times": ["melt and quench of 2 cells with the learned potential PET-MAD, 64 runs (160 atoms): 2,707 to 10,926 s each on 4 vCPUs (AMD EPYC, Intel Xeon).", "r²SCAN relaxation in our DFT code, 126 runs (160 atoms): 123 to 1,698 s each on 16 vCPUs (AMD EPYC, Intel Xeon).", "HSE06 single point in our DFT code, 4 runs (160 atoms): 469 to 783 s each on 16 vCPUs (AMD EPYC, Intel Xeon)."]}